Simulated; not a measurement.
{"formula": "KLaS2", "space_group": "R-3m", "property": "point defect", "of": {"defect": "interstitial K"}, "method": {"name": "DD-RSH-CAM supercell at one k-point, with the atoms held where r²SCAN+rVV10 left them after a search in PBEsol, and corrected for its size", "program": "VASP 6.6.1, with our DFT code for the band gap and the permittivities, and pydefect 0.10.1 for the correction"}, "notes": ["Charges from +1 to −1 were calculated, in a supercell of 48 atoms whose images lie 11.5 Å apart. There, at one mean-value k-point, away from Γ, VASP relaxed six defect structures with PBEsol, and then, with r²SCAN+rVV10, the best at each charge that the defect held. A relaxation stops, often at its first step in the second functional, once it is predicted to gain under 4 meV more in the first or 8 meV in the second, and that gain is counted. One that runs out of steps may have up to 50 meV left. The size correction (after Kumagai and Oba) uses a static permittivity of 7.2 to 13.9 by axis.", "Only its likeliest places were calculated, so a lower one may have been missed. Only the nearest neighbours are listed, so longer bonds may be left out.", "A shallow level's depth isn't the hybrid's own, since the model takes its mass and permittivity from the study in r²SCAN.", "The remaining notes are on the crystal's structure and ground state.", "The gap in r²SCAN+rVV10 is typically 20 to 30% too narrow, by our tests."], "caution": "Some of these results are doubtful; see the notes after them.", "structure": {"cell": {"a": 4.273, "c": 21.747}, "sites": [["K", "3a", 0, 0, 0], ["La", "3b", 0, 0, 0.5], ["S", "6c", 0, 0, 0.2374]], "relaxed_in": "r²SCAN+rVV10", "starting_structure": "a measured one from the Crystallography Open Database"}, "values": {"host_band_gap_eV": 4.22, "stable_charges": [1, 0], "transition_levels": [{"charges": "+1/0", "above_valence_band_eV": 4.15, "below_conduction_band_eV": 0.07, "kind": "shallow donor"}]}, "ground_state": {"method": "r²SCAN+rVV10", "program": "our DFT code", "energy_above_hull_meV_per_atom": 0, "magnetic_order": "none"}, "notes_on_the_results": {"notes": ["VASP then ran DD-RSH-CAM on two of the defect's structures and on the perfect cell, with the atoms held. Those are the states that were stable in r²SCAN or might become so, and the hybrid hasn't tested any other charge. The valence-band top is the perfect cell's highest level, moved by r²SCAN's step from its k-point to the true top, and the gap of 4.2 eV is DD-RSH-CAM's by our DFT code. DD-RSH-CAM's share of exact exchange falls from 100% at short range to 23% at long range, which is the inverse of the crystal's electronic permittivity, and is half way between at 0.4 Å.", "As the Fermi level rises through the gap, the defect's charge goes from +1 to 0. (+1/0) is shallow: no deeper state of its electron was found, and a hydrogen-like model with a calculated band mass of 0.67 free-electron masses binds it by roughly 0.072 eV. No negative state was found to be stable in the gap.", "Counting from the valence-band top, the study from r²SCAN+rVV10's energies, in HSE06's gap of 3.5 eV, has (+1/0) shallow, about 0.072 eV from the conduction-band bottom by a hydrogen-like model.", "At a charge of +1, it has 4 S at 2.82 to 2.95 Å, 3 K at 2.98 Å and 1 La at 3.36 Å.", "In DD-RSH-CAM some of the charge is in a band at a charge of 0, so that state is left out.", "Much of the conduction-band bottom lies on La, whose 4f levels r²SCAN+rVV10 misplaces, so the defect's levels are less sure than usual.", "These further numbers aren't settled. A state at a charge of 0 isn't counted, since some of the charge is in a band. If it is counted, then by DD-RSH-CAM's own states, at +1 and 0, (+1/0) lies 0.30 eV below the conduction-band bottom. The energy of so spread an electron depends on the cell. At its one k-point, the perfect crystal's lowest empty level lies 0.26 eV above the conduction-band bottom, and the electron gains up to 0.37 eV by exchange with itself."], "on_the_method": {"known_error": "This sort of defect wasn't checked systematically, but donors' levels deeper than 0.1 eV were 0.4 eV from measured ones on average, and anion vacancies' 0.2 eV."}}, "run_times": {"this_property": ["Our DFT code, r²SCAN DFPT permittivity and Born charges with their ground state (4 atoms, 108 k-points, further k-points of its own for the field's response): 13 s on 4 vCPUs (AMD EPYC).", "Our DFT code, RPA@r²SCAN dielectric matrix at one q-point with its ground state (4 atoms, 4 k-points, 1,029 empty bands, 150 eV screening cutoff): 11 s on 16 vCPUs (Intel Xeon).", "Our DFT code, DD-RSH-CAM single point (4 atoms, 108 k-points): 13 s on 16 vCPUs (Intel Xeon).", "Our DFT code, DD-RSH-CAM's screened stand-in single point with band energies (4 atoms, 108 k-points, bands at 1 k-point): 44 s on 16 vCPUs (Intel Xeon).", "Our DFT code, r²SCAN single point, 2 runs (4 atoms): 4 s (108 k-points) and 5 s (392 k-points) on 4 vCPUs (AMD EPYC).", "Our DFT code, r²SCAN single point with band energies, 2 runs (4 atoms, 108 k-points): 5 s (bands at 68 k-points) and 6 s (bands at 8 k-points) on 4 vCPUs (AMD EPYC).", "Our DFT code, HSE06 single point with band energies (4 atoms, 108 k-points, bands at 1 k-point): 20 s on 16 vCPUs (Intel Xeon).", "Our DFT code, r²SCAN single point with band energies (4 atoms, 196 k-points, bands at 4 k-points): 5 s on 4 vCPUs (Intel Xeon).", "Our DFT code, r²SCAN DFPT Γ-point phonons, permittivity and Born charges with their ground state (4 atoms, 108 k-points, further k-points of its own for the field's response): 33 s on 4 vCPUs (Intel Xeon).", "pydefect, finite-size charge corrections, 7 runs: 2 to 3 s each on 4 vCPUs, summing to 18 s.", "Its runs, timed or not, include those on the perfect crystal, and the semilocal search for the defect's structures."]}}